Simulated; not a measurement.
{"formula": "YMgZn2", "space_group": "P6_3/mmc", "property": "orbital make-up of the electronic states", "method": {"name": "r²SCAN, with Löwdin's projections of the states", "program": "our DFT code", "known_error": "In our tests on 61 crystals, our DFT code and VASP agreed within 0.05 eV on a centre and 1 point on a share nine times in ten, but another choice of orbitals often changes a share by 10 to 60% of itself, and typically moves a centre by 0.1 eV, or by 0.3 for an early metal's d and 0.7 for a metal's p."}, "notes": ["Our DFT code projects the states on free atoms' orbitals, made orthogonal by Löwdin's method, and our own script averages over energy, so counts and shares are approximate.", "A shell's centre is the mean energy of the middle 80% of its filled states, over all its element's atoms, and its marks are the means around their 10% and 90% points. Its count includes its share of the bonds, so a formally empty shell has one too.", "In our tests against measurement (in arXiv:1505.05245 and arXiv:2007.11150), r²SCAN put the d states of Zn and Cd 1.6 to 3.2 eV too high.", "Energies are from the Fermi level, and states are counted down to −17 eV. A shell may have gaps between its marks, so its centre is a mean and needn't be a level. Weight in a distant band can pull a mark far out, and the centre too.", "Densities of states are of both spins, and are converged to about 5%, except beside narrow peaks and in dips. Those at the Fermi level are averaged over about 0.1 eV, so beside a steep edge they take in its tail.", "The d shell of Y is wide enough to take in part of the neighbours' states, so its weight in the filled states and at the Fermi level can be too high."], "caution": "Some of these results are doubtful; see the notes after them.", "structure": {"cell": {"a": 4.689, "c": 8.427}, "sites": [["Y", "2c", "1/3", "2/3", 0.25], ["Mg", "2a", 0, 0, 0], ["Zn", "4f", "1/3", "2/3", 0.5972]], "relaxed_in": "r²SCAN", "starting_structure": "a calculated one from the Open Quantum Materials Database"}, "values": {"filled_shells": {"Y 4d": {"electrons_per_atom": 3.0, "centre_eV": -1.98, "lower_mark_eV": -5.3, "upper_mark_eV": -0.5}, "Zn 3d": {"electrons_per_atom": 10.0, "centre_eV": -7.56, "lower_mark_eV": -7.8, "upper_mark_eV": -7.3}}, "states_at_the_fermi_level_per_eV_per_atom": 0.27, "mean_states_per_eV_per_atom_in_ranges_from_the_fermi_level": {"−1.5 to 0 eV": 0.48, "−0.3 to 0 eV": 0.26, "0 to 0.3 eV": 0.36, "0 to 1.5 eV": 0.43}, "shares_at_the_fermi_level_percent": {"Y 4d": 55, "Zn 3d": 1, "the rest": 44}, "states_at_the_fermi_level_per_eV_per_atom_of_its_element": {"Y 4d": 0.6, "Zn 3d": 0.006}}, "ground_state": {"method": "r²SCAN", "program": "our DFT code", "energy_above_hull_meV_per_atom": 11, "magnetic_order": "none"}, "notes_on_the_results": {"notes": ["Within 1.5 eV of the Fermi level the density of states, per eV and atom and averaged over about 0.1 eV, is highest (0.83) at +1.45 eV. Within 1.5 eV of the Fermi level it is lowest (0.14) at +0.75 eV.", "The rest of the states lies in shells that aren't named, such as most elements' outer s, or in no orbital, as between the atoms. At the Fermi level it is so large that the named shells are a poor description. Most metals' empty p shells aren't projected on, so their neighbours' counts and shares take in part of that weight.", "The remaining notes are on the crystal's structure and ground state.", "The crystal lies 11 meV per atom above another structure of this formula, one from the Materials Project in space group Fm-3m."]}, "run_times": {"this_property": ["Our DFT code, r²SCAN single point with density of states (8 atoms, 405 k-points, 2,048-point k-mesh for the density of states): 29 s on 4 vCPUs (AMD EPYC)."]}}